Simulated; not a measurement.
{"formula": "In6S7", "space_group": "P2_1/m", "property": "relaxed structure and ground state", "method": {"name": "r²SCAN+rVV10", "program": "dft", "in_general": "The crystal is relaxed with density functional theory in a plane-wave PAW code, using r²SCAN+rVV10, with spin. That is r²SCAN, a meta-GGA functional, with the nonlocal rVV10 term for dispersion forces. DFT starts from a learned potential's guess (PET-MAD or PET-OMat) where that lies near the starting structure, and from the starting structure too where the guess goes far. A few collinear magnetic orders are tried wherever a moment survives, and the relaxation keeps the starting symmetry unless such an order lowers it. All this is at 0 K, for perfectly ordered crystals, without zero-point energy, spin–orbit coupling or a Hubbard U."}, "structure": {"cell": {"a": 9.108, "b": 3.886, "c": 17.19, "beta": 101.79}, "sites": [["In", "2e", 0.0233, 0.25, 0.1047], ["In", "2e", 0.0643, 0.25, 0.6215], ["In", "2e", 0.3265, 0.25, 0.9686], ["In", "2e", 0.4644, 0.25, 0.7747], ["In", "2e", 0.6454, 0.25, 0.4534], ["In", "2e", 0.815, 0.25, 0.6897], ["S", "2e", 0.1166, 0.25, 0.8454], ["S", "2e", 0.1645, 0.25, 0.4941], ["S", "2e", 0.2445, 0.25, 0.2263], ["S", "2e", 0.5368, 0.25, 0.0906], ["S", "2e", 0.5558, 0.25, 0.5907], ["S", "2e", 0.7565, 0.25, 0.3247], ["S", "2e", 0.8313, 0.25, 0.9681]], "relaxed_in": "r²SCAN+rVV10", "starting_structure": "a measured one from the Crystallography Open Database", "before_relaxation": {"space_group": "P2_1/m", "cell": {"a": 9.09, "b": 3.887, "c": 17.192, "beta": 101.95}, "sites": [["In", "2e", 0.0213, 0.25, 0.1044], ["In", "2e", 0.0662, 0.25, 0.6214], ["In", "2e", 0.3281, 0.25, 0.9682], ["In", "2e", 0.4704, 0.25, 0.7747], ["In", "2e", 0.6447, 0.25, 0.4535], ["In", "2e", 0.8181, 0.25, 0.6889], ["S", "2e", 0.1174, 0.25, 0.8461], ["S", "2e", 0.1654, 0.25, 0.4947], ["S", "2e", 0.2403, 0.25, 0.2283], ["S", "2e", 0.5359, 0.25, 0.0895], ["S", "2e", 0.5562, 0.25, 0.5906], ["S", "2e", 0.7563, 0.25, 0.3257], ["S", "2e", 0.8311, 0.25, 0.9675]]}}, "values": {"volume_Å3_per_atom": 22.91, "density_g_per_cm3": 5.09, "formation_energy_eV_per_atom": -0.719, "cohesive_energy_eV_per_atom": 3.6, "band_gap_eV": 0.32, "least_direct_gap_eV": 0.32, "magnetic_order": "none"}, "measured": ["Measured at an unlisted temperature: a = 9.090 Å, b = 3.887 Å, c = 17.192 Å and β = 101.95° (Hogg and Duffin, Acta Crystallographica 23, 111, 1967; COD 2310405). The relaxed volume is 0.2% larger. In the measured cell, the relaxed fractional coordinates put every atom within 0.06 Å of its measured place."], "notes_on_the_results": {"notes": ["Relaxed In₆S₇: space group P2_1/m, 26 atoms in the primitive cell, 22.91 Å³ per atom, 5.09 g/cm³", "Neighbours: In1, In3 and In5 have 6 S at 2.53 to 2.79 Å [InS₆ octahedron, angles 84 to 98°]. In2 has 5 S (1 at 2.54, 2 at 2.58 and 2 at 3.22 Å) and 1 In at 2.76 Å [1 more S at 3.78 Å]. In4 has 8 S at 3.02 to 3.62 Å [1 more S at 4.20 Å]. In6 has 3 S (2 at 2.54 and 1 at 2.61 Å) and 1 In at 2.76 Å [InS₃, with angles of 96 and 100°]. S1 has 5 In (3 at 2.55 to 2.57 and 2 at 3.42 to 3.62 Å). S2 and S3 have 5 In (3 at 2.54 to 2.64 and 2 at 3.22 to 3.29 Å). S4 and S6 have 5 In (3 at 2.53 to 2.62 and 2 at 3.02 to 3.06 Å). S5 has 5 In (4 at 2.61 to 2.67 and 1 at 3.43 Å). S7 has 5 In (1 at 2.63, 2 at 2.77 and 2 at 2.79 Å).", "Formation energy: −0.719 eV per atom, from fcc In (space group Fm-3m) and orthorhombic S₈ (space group Fddd).", "Magnetism: no moments survive from a start with parallel spins.", "Band gap (r²SCAN+rVV10): 0.32 eV, direct, at the zone-boundary point k = (0, 0, 0.5). Here k is in the reciprocal axes of the conventional cell."]}, "run_times": {"this_calculation": ["The learned potential PET-MAD, first guess at the structure, which DFT may not use (26 atoms): 12 s on 4 vCPUs (Intel Xeon).", "r²SCAN+rVV10 single point (26 atoms, 16 k-points, spin-polarised): 12 s on 16 vCPUs (AMD EPYC).", "r²SCAN+rVV10 relaxation, 2 runs (26 atoms): 13 s (72 k-points, 2 steps) and 26 s (36 k-points, 9 steps) on 16 vCPUs (AMD EPYC).", "r²SCAN+rVV10 single point with band energies (26 atoms, 48 k-points, bands at 82 k-points): 2.3 min on 4 vCPUs (Intel Xeon Platinum 8124M).", "r²SCAN+rVV10 single point with band energies (26 atoms, 48 k-points, bands at 18 k-points): 9 s on 16 vCPUs (AMD EPYC).", "Together these used 26 vCPU-minutes."]}}